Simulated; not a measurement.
{"material": "monolayer HfS₂ on Ta₂Se", "family": "contacts to monolayer semiconductors", "design": {"channel": "HfS2", "contact": "Ta2Se", "face": null}, "system": "monolayer HfS₂ on Ta₂Se", "channel": "HfS₂", "contact": "Ta₂Se", "contact_structure": "tetragonal", "contact_face": "(001)", "method": "One unstrained sheet on a slab of the contact, relaxed in r²SCAN+rVV10 by our DFT code, with 0.1 eV of Gaussian smearing, from a structure that the learned potential PET-MAD had chosen and relaxed. The free sheet's HSE06 band edges, with spin–orbit shifts from r²SCAN in VASP, are placed by the electrostatic potential at the sheet's innermost atoms. The values are the cells' weighted mean.", "check_against_measurements": {"summary": "Against published spectra of 18 monolayers on clean conductors (such as those of Bruix et al.), hole barriers were 0.20 eV off (root mean square, and 0.64 at worst), and the change from one channel to another 0.13 eV off, while three monolayer transistors' electron barriers (Xing et al. and Liu et al.) were 0.16 to 0.63 eV under the calculated ones. The change from one contact to another is much less sure: in those spectra it was 0.23 eV off, no better than predicting no change (0.20), and in devices, mostly of thicker flakes that were calculated as one sheet, it was 0.34 eV off against 0.42, a gain that rests on one laboratory's series, with only 5 of 14 large calculated changes measured at half their size or more. One more measured contact gave no result, as its relaxation didn't settle. A later comparison, with one spectrum each of MoSSe, WSSe, PtTe₂, phosphorene, arsenene and PbI₂ (such as that of Sakano et al.), was worse: their hole barriers were 0.38 eV off (0.73 for phosphorene), and a change of channel 0.41 eV, against 0.73 for predicting none. Beyond those, only the dichalcogenides of Mo and W, PtSe₂, InSe and GaSe were compared. The other properties, the metallic compounds and most of the other contacts weren't.", "properties": {"electron barrier": {"bar": "missed, with an error of 0.23 eV in a change of contact in spectra, against 0.20 for predicting no change, though it met the bar in devices and, over all the spectra, for a change of channel", "least_change_taken_as_resolved": "0.45 eV"}, "hole barrier": {"bar": "missed, with an error of 0.23 eV in a change of contact in spectra, against 0.20 for predicting no change, though it met the bar in devices and, over all the spectra, for a change of channel", "least_change_taken_as_resolved": "0.45 eV"}}, "failed": {"a barrier's change between two contacts, against spectra": "an error in a change of 0.23 eV, against a bar of 0.40 and 0.20 for predicting no change, though it beat that against devices"}}, "limits": "This is an ideal, clean and static contact to an undoped sheet, unlike a metal that is evaporated straight onto one. The free sheet's edges are moved rigidly, which leaves out the contact's screening of the gap and the mixing of their states. Barriers read from transistors can be far lower. Only pure Fe, Co and Ni have spin, and no charge density wave is looked for, though a contact's free top layer can relax into one. The sheet can shift one thin slab's work function by up to about 0.3 eV.", "definitions": "The electron barrier is the sheet's conduction edge less the Fermi level, and the hole barrier the Fermi level less its valence edge. The spacing is between the two facing planes of atoms. The work of separation parts the two without letting either relax.", "free_sheet": {"structure": "1T", "lattice_A": [3.633, 3.633], "ionisation_energy_eV": 6.946, "electron_affinity_eV": 4.893}, "values": {"electron_barrier_eV": 0.229, "hole_barrier_eV": 1.824, "work_function_of_slab_underside_eV": 3.775, "vacuum_level_change_on_adding_sheet_eV": 1.31, "rigid_work_of_separation_J_per_m2": 0.365, "spacing_between_outer_planes_A": 3.19}, "cells": [{"contact_thickness": "1 layer", "contact_strains": [0.0389, -0.0299], "area_A2": 137.18, "weight": 0.817, "values": {"electron_barrier_eV": 0.228, "hole_barrier_eV": 1.825, "work_function_of_slab_underside_eV": 3.79, "vacuum_level_change_on_adding_sheet_eV": 1.295, "rigid_work_of_separation_J_per_m2": 0.36, "spacing_between_outer_planes_A": 3.196}, "largest_force_eV_per_A": 0.021, "structure_from_learned_potential": {"cell_A": [[-10.9, 0.0, 0.0], [3.633, -12.586, 0.0], [0.0, 0.0, 27.275]], "symbols": ["Hf", "S", "S", "Hf", "S", "S", "Hf", "S", "S", "Hf", "S", "S", "Hf", "S", "S", "Hf", "S", "S", "Hf", "S", "S", "Hf", "S", "S", "Hf", "S", "S", "Hf", "S", "S", "Hf", "S", "S", "Hf", "S", "S", "Se", "Se", "Se", "Se", "Se", "Se", "Se", "Se", "Se", "Se", "Se", "Se", "Ta", "Ta", "Ta", "Ta", "Ta", "Ta", "Ta", "Ta", "Ta", "Ta", "Ta", "Ta", "Ta", "Ta", "Ta", "Ta", "Ta", "Ta", "Ta", "Ta", "Ta", "Ta", "Ta", "Ta", "Ta", "Ta", "Ta", "Ta", "Ta", "Ta", "Ta", "Ta", "Ta", "Ta", "Ta", "Ta", "Ta", "Ta", "Ta", "Ta", "Ta", "Ta", "Ta", "Ta", "Ta", "Ta", "Ta", "Ta", "Se", "Se", "Se", "Se", "Se", "Se", "Se", "Se", "Se", "Se", "Se", "Se"], "positions_A": [[-12.896, -16.265, 18.836], [-12.882, -14.146, 20.221], [-11.091, -15.236, 17.351], [-14.709, -13.118, 18.8], [-14.689, -11.022, 20.223], [-12.898, -12.073, 17.324], [-16.517, -9.97, 18.823], [-16.512, -7.883, 20.265], [-14.702, -8.914, 17.371], [-9.266, -16.259, 18.814], [-9.269, -14.148, 20.214], [-7.446, -15.217, 17.373], [-11.076, -13.116, 18.769], [-11.069, -11.027, 20.206], [-9.253, -12.052, 17.327], [-12.881, -9.974, 18.79], [-12.882, -7.893, 20.242], [-11.062, -8.9, 17.352], [-14.701, -6.827, 18.843], [-14.705, -4.719, 20.252], [-12.892, -5.778, 17.382], [-5.635, -16.256, 18.852], [-5.632, -14.138, 20.237], [-3.824, -15.235, 17.388], [-7.447, -13.109, 18.795], [-7.444, -11.017, 20.227], [-5.623, -12.059, 17.357], [-9.253, -9.964, 18.799], [-9.267, -7.884, 20.255], [-7.424, -8.893, 17.39], [-11.075, -6.818, 18.832], [-11.094, -4.718, 20.256], [-9.251, -5.763, 17.418], [-7.44, -6.82, 18.868], [-7.444, -4.711, 20.275], [-5.628, -5.788, 17.416], [-6.647, -2.088, 14.159], [-3.326, -1.043, 14.178], [0.005, -0.002, 14.177], [-5.75, -5.234, 14.146], [-2.415, -4.19, 14.182], [0.924, -3.148, 14.165], [-4.852, -8.382, 14.164], [-1.513, -7.341, 14.184], [1.823, -6.295, 14.146], [-3.933, -11.527, 14.18], [-0.602, -10.487, 14.179], [2.719, -9.442, 14.157], [-8.774, -1.044, 12.964], [-5.444, 0.007, 12.962], [1.515, -11.54, 12.962], [-7.866, -4.19, 12.951], [-4.53, -3.141, 12.957], [-1.208, -2.097, 12.966], [-6.962, -7.342, 12.951], [-3.625, -6.289, 12.963], [-0.303, -5.244, 12.964], [-6.054, -10.489, 12.964], [-2.72, -9.436, 12.966], [0.602, -8.391, 12.958], [-6.657, -2.097, 11.343], [-3.329, -1.049, 11.352], [0.002, -0.002, 11.351], [-5.751, -5.244, 11.337], [-2.42, -4.196, 11.352], [0.912, -3.148, 11.346], [-4.844, -8.391, 11.345], [-1.512, -7.343, 11.352], [1.818, -6.294, 11.337], [-3.934, -11.537, 11.352], [-0.604, -10.489, 11.352], [2.724, -9.441, 11.342], [-8.78, -1.049, 9.812], [-5.45, 0.0, 9.812], [1.514, -11.537, 9.812], [-7.872, -4.195, 9.812], [-4.542, -3.146, 9.812], [-1.211, -2.098, 9.812], [-6.964, -7.342, 9.812], [-3.633, -6.293, 9.812], [-0.303, -5.244, 9.812], [-6.055, -10.488, 9.812], [-2.725, -9.439, 9.812], [0.606, -8.391, 9.812], [-6.661, -2.098, 8.207], [-3.33, -1.049, 8.207], [0.0, 0.0, 8.207], [-5.753, -5.244, 8.207], [-2.422, -4.195, 8.207], [0.908, -3.146, 8.207], [-4.844, -8.391, 8.207], [-1.514, -7.342, 8.207], [1.817, -6.293, 8.207], [-3.936, -11.537, 8.207], [-0.606, -10.488, 8.207], [2.725, -9.439, 8.207], [-8.78, -1.049, 7.0], [-5.45, 0.0, 7.0], [1.514, -11.537, 7.0], [-7.872, -4.195, 7.0], [-4.542, -3.146, 7.0], [-1.211, -2.098, 7.0], [-6.964, -7.342, 7.0], [-3.633, -6.293, 7.0], [-0.303, -5.244, 7.0], [-6.055, -10.488, 7.0], [-2.725, -9.439, 7.0], [0.606, -8.391, 7.0]]}, "structure_after_dft": {"cell_A": [[-10.9, 0.0, 0.0], [3.633, -12.586, 0.0], [0.0, 0.0, 27.275]], "symbols": ["Hf", "S", "S", "Hf", "S", "S", "Hf", "S", "S", "Hf", "S", "S", "Hf", "S", "S", "Hf", "S", "S", "Hf", "S", "S", "Hf", "S", "S", "Hf", "S", "S", "Hf", "S", "S", "Hf", "S", "S", "Hf", "S", "S", "Se", "Se", "Se", "Se", "Se", "Se", "Se", "Se", "Se", "Se", "Se", "Se", "Ta", "Ta", "Ta", "Ta", "Ta", "Ta", "Ta", "Ta", "Ta", "Ta", "Ta", "Ta", "Ta", "Ta", "Ta", "Ta", "Ta", "Ta", "Ta", "Ta", "Ta", "Ta", "Ta", "Ta", "Ta", "Ta", "Ta", "Ta", "Ta", "Ta", "Ta", "Ta", "Ta", "Ta", "Ta", "Ta", "Ta", "Ta", "Ta", "Ta", "Ta", "Ta", "Ta", "Ta", "Ta", "Ta", "Ta", "Ta", "Se", "Se", "Se", "Se", "Se", "Se", "Se", "Se", "Se", "Se", "Se", "Se"], "positions_A": [[-12.892, -16.26, 18.845], [-12.881, -14.14, 20.231], [-11.085, -15.238, 17.352], [-14.706, -13.112, 18.794], [-14.688, -11.021, 20.229], [-12.892, -12.067, 17.315], [-16.513, -9.966, 18.816], [-16.508, -7.889, 20.282], [-14.695, -8.904, 17.367], [-9.263, -16.254, 18.827], [-9.266, -14.141, 20.226], [-7.444, -15.22, 17.374], [-11.073, -13.111, 18.766], [-11.067, -11.026, 20.213], [-9.25, -12.049, 17.318], [-12.877, -9.969, 18.786], [-12.881, -7.896, 20.261], [-11.057, -8.89, 17.35], [-14.697, -6.823, 18.852], [-14.702, -4.717, 20.274], [-12.887, -5.776, 17.39], [-5.632, -16.253, 18.862], [-5.628, -14.133, 20.246], [-3.819, -15.236, 17.386], [-7.444, -13.106, 18.79], [-7.44, -11.019, 20.231], [-5.619, -12.055, 17.345], [-9.25, -9.962, 18.795], [-9.262, -7.892, 20.273], [-7.42, -8.883, 17.384], [-11.07, -6.816, 18.848], [-11.089, -4.716, 20.279], [-9.248, -5.761, 17.422], [-7.436, -6.817, 18.88], [-7.44, -4.71, 20.295], [-5.624, -5.784, 17.419], [-6.652, -2.091, 14.162], [-3.326, -1.046, 14.178], [0.003, -0.005, 14.181], [-5.753, -5.237, 14.154], [-2.416, -4.192, 14.184], [0.921, -3.152, 14.173], [-4.857, -8.385, 14.171], [-1.518, -7.343, 14.186], [1.817, -6.3, 14.156], [-3.938, -11.531, 14.182], [-0.609, -10.49, 14.18], [2.716, -9.446, 14.162], [-8.778, -1.046, 12.961], [-5.447, 0.004, 12.962], [1.512, -11.541, 12.962], [-7.869, -4.193, 12.949], [-4.532, -3.143, 12.956], [-1.208, -2.099, 12.967], [-6.967, -7.344, 12.948], [-3.629, -6.291, 12.96], [-0.305, -5.246, 12.962], [-6.058, -10.49, 12.961], [-2.726, -9.438, 12.965], [0.598, -8.394, 12.957], [-6.658, -2.095, 11.337], [-3.328, -1.048, 11.342], [0.0, -0.001, 11.343], [-5.751, -5.243, 11.334], [-2.42, -4.195, 11.344], [0.909, -3.146, 11.34], [-4.845, -8.39, 11.34], [-1.516, -7.343, 11.344], [1.815, -6.294, 11.334], [-3.936, -11.535, 11.344], [-0.607, -10.489, 11.343], [2.722, -9.442, 11.337], [-8.78, -1.049, 9.821], [-5.45, 0.0, 9.821], [1.514, -11.537, 9.821], [-7.872, -4.195, 9.821], [-4.542, -3.146, 9.821], [-1.211, -2.098, 9.821], [-6.964, -7.342, 9.821], [-3.633, -6.293, 9.821], [-0.303, -5.244, 9.821], [-6.055, -10.488, 9.821], [-2.725, -9.439, 9.821], [0.606, -8.391, 9.821], [-6.661, -2.098, 8.209], [-3.33, -1.049, 8.209], [0.0, 0.0, 8.209], [-5.753, -5.244, 8.209], [-2.422, -4.195, 8.209], [0.908, -3.146, 8.209], [-4.844, -8.391, 8.209], [-1.514, -7.342, 8.209], [1.817, -6.293, 8.209], [-3.936, -11.537, 8.209], [-0.606, -10.488, 8.209], [2.725, -9.439, 8.209], [-8.78, -1.049, 6.986], [-5.45, 0.0, 6.986], [1.514, -11.537, 6.986], [-7.872, -4.195, 6.986], [-4.542, -3.146, 6.986], [-1.211, -2.098, 6.986], [-6.964, -7.342, 6.986], [-3.633, -6.293, 6.986], [-0.303, -5.244, 6.986], [-6.055, -10.488, 6.986], [-2.725, -9.439, 6.986], [0.606, -8.391, 6.986]]}}, {"contact_thickness": "1 layer", "contact_strains": [-0.0012, -0.0389], "area_A2": 228.64, "weight": 0.183, "values": {"electron_barrier_eV": 0.235, "hole_barrier_eV": 1.818, "work_function_of_slab_underside_eV": 3.71, "vacuum_level_change_on_adding_sheet_eV": 1.376, "rigid_work_of_separation_J_per_m2": 0.388, "spacing_between_outer_planes_A": 3.165}, "largest_force_eV_per_A": 0.02, "structure_from_learned_potential": {"cell_A": [[7.266, 0.0, 0.0], [-3.633, 31.465, 0.0], [0.0, 0.0, 27.552]], "symbols": ["Hf", "S", "S", "Hf", "S", "S", "Hf", "S", "S", "Hf", "S", "S", "Hf", "S", "S", "Hf", "S", "S", "Hf", "S", "S", "Hf", "S", "S", "Hf", "S", "S", "Hf", "S", "S", "Hf", "S", "S", "Hf", "S", "S", "Hf", "S", "S", "Hf", "S", "S", "Hf", "S", "S", "Hf", "S", "S", "Hf", "S", "S", "Hf", "S", "S", "Hf", "S", "S", "Hf", "S", "S", "Se", "Se", "Se", "Se", "Se", "Se", "Se", "Se", "Se", "Se", "Se", "Se", "Se", "Se", "Se", "Se", "Se", "Se", "Se", "Se", "Se", "Ta", "Ta", "Ta", "Ta", "Ta", "Ta", "Ta", "Ta", "Ta", "Ta", "Ta", "Ta", "Ta", "Ta", "Ta", "Ta", "Ta", "Ta", "Ta", "Ta", "Ta", "Ta", "Ta", "Ta", "Ta", "Ta", "Ta", "Ta", "Ta", "Ta", "Ta", "Ta", "Ta", "Ta", "Ta", "Ta", "Ta", "Ta", "Ta", "Ta", "Ta", "Ta", "Ta", "Ta", "Ta", "Ta", "Ta", "Ta", "Ta", "Ta", "Ta", "Ta", "Ta", "Ta", "Ta", "Ta", "Ta", "Ta", "Ta", "Ta", "Ta", "Ta", "Ta", "Ta", "Ta", "Ta", "Ta", "Ta", "Ta", "Ta", "Ta", "Ta", "Ta", "Ta", "Ta", "Ta", "Ta", "Ta", "Ta", "Ta", "Ta", "Ta", "Ta", "Ta", "Se", "Se", "Se", "Se", "Se", "Se", "Se", "Se", "Se", "Se", "Se", "Se", "Se", "Se", "Se", "Se", "Se", "Se", "Se", "Se", "Se"], "positions_A": [[4.244, 17.049, 19.13], [4.219, 19.154, 20.547], [6.058, 18.097, 17.7], [7.882, 17.053, 19.141], [7.857, 19.158, 20.552], [9.689, 18.09, 17.679], [6.033, 20.197, 19.125], [6.017, 22.321, 20.508], [7.844, 21.215, 17.653], [4.194, 23.339, 19.067], [4.193, 25.473, 20.436], [6.01, 24.348, 17.592], [9.667, 20.191, 19.115], [9.648, 22.317, 20.505], [11.476, 21.224, 17.663], [7.831, 23.334, 19.062], [7.827, 25.47, 20.434], [9.64, 24.359, 17.592], [6.012, 26.48, 18.988], [6.027, 28.61, 20.367], [7.823, 27.509, 17.511], [4.213, 29.628, 18.929], [4.24, 31.744, 20.326], [6.029, 30.668, 17.453], [2.426, 32.78, 18.901], [2.455, 34.876, 20.324], [4.248, 33.831, 17.436], [9.64, 26.484, 18.988], [9.656, 28.612, 20.366], [11.461, 27.5, 17.524], [7.841, 29.63, 18.922], [7.868, 31.744, 20.323], [9.666, 30.665, 17.476], [6.056, 32.779, 18.892], [6.083, 34.873, 20.321], [7.882, 33.838, 17.46], [4.273, 35.929, 18.903], [4.288, 38.004, 20.36], [6.097, 37.008, 17.481], [2.477, 39.077, 18.955], [2.478, 41.141, 20.427], [4.295, 40.166, 17.534], [7.906, 35.933, 18.913], [7.925, 38.009, 20.362], [9.732, 36.996, 17.467], [6.107, 39.083, 18.963], [6.109, 41.146, 20.429], [7.931, 40.154, 17.536], [4.29, 42.23, 19.033], [4.275, 44.294, 20.499], [6.112, 43.301, 17.619], [2.455, 45.374, 19.096], [2.432, 47.453, 20.545], [4.276, 46.436, 17.682], [7.928, 42.224, 19.033], [7.916, 44.291, 20.501], [9.74, 43.307, 17.602], [6.094, 45.37, 19.107], [6.071, 47.454, 20.55], [7.901, 46.434, 17.659], [5.88, 3.004, 14.37], [2.941, 1.502, 14.36], [0.007, 0.007, 14.363], [4.49, 6.002, 14.366], [1.552, 4.494, 14.355], [3.103, 9.0, 14.356], [0.168, 7.487, 14.359], [4.668, 13.484, 14.384], [1.72, 11.996, 14.346], [-1.216, 10.484, 14.371], [3.287, 16.487, 14.388], [0.342, 14.99, 14.334], [1.908, 19.49, 14.384], [-1.034, 17.984, 14.337], [3.475, 23.974, 14.362], [0.526, 22.489, 14.375], [-2.41, 20.977, 14.349], [2.09, 26.972, 14.369], [-0.856, 25.485, 14.362], [0.7, 29.97, 14.368], [-2.238, 28.478, 14.359], [0.777, 2.249, 13.097], [5.108, 0.752, 13.107], [-1.462, 30.72, 13.097], [-0.612, 5.244, 13.099], [3.72, 3.748, 13.103], [5.272, 8.242, 13.103], [2.332, 6.744, 13.099], [-0.444, 12.734, 13.099], [3.892, 11.241, 13.106], [0.943, 9.74, 13.098], [-1.826, 15.731, 13.102], [2.515, 14.24, 13.105], [4.063, 18.73, 13.106], [1.135, 17.239, 13.102], [-1.631, 23.23, 13.1], [2.687, 21.73, 13.108], [-0.246, 20.236, 13.1], [-3.018, 26.225, 13.102], [1.308, 24.727, 13.106], [2.862, 29.221, 13.104], [-0.074, 27.725, 13.1], [5.883, 2.997, 11.46], [2.941, 1.498, 11.458], [0.003, -0.0, 11.458], [4.496, 5.994, 11.458], [1.555, 4.495, 11.456], [3.111, 8.991, 11.456], [0.17, 7.491, 11.456], [4.67, 13.484, 11.461], [1.727, 11.988, 11.453], [-1.214, 10.487, 11.46], [3.288, 16.482, 11.462], [0.345, 14.984, 11.452], [1.906, 19.48, 11.461], [-1.037, 17.98, 11.453], [3.466, 23.972, 11.457], [0.523, 22.476, 11.46], [-2.418, 20.976, 11.454], [2.081, 26.969, 11.459], [-0.86, 25.473, 11.457], [0.695, 29.966, 11.46], [-2.244, 28.468, 11.456], [0.779, 2.248, 9.899], [5.104, 0.749, 9.899], [-1.471, 30.716, 9.899], [-0.606, 5.244, 9.899], [3.72, 3.746, 9.899], [5.277, 8.241, 9.899], [2.336, 6.742, 9.899], [-0.432, 12.736, 9.899], [3.893, 11.237, 9.899], [0.952, 9.739, 9.899], [-1.817, 15.732, 9.899], [2.509, 14.234, 9.899], [4.066, 18.729, 9.899], [1.125, 17.231, 9.899], [-1.644, 23.224, 9.899], [2.682, 21.726, 9.899], [-0.26, 20.227, 9.899], [-3.028, 26.221, 9.899], [1.298, 24.722, 9.899], [2.855, 29.217, 9.899], [-0.086, 27.719, 9.899], [5.882, 2.997, 8.259], [2.941, 1.498, 8.259], [0.0, 0.0, 8.259], [4.498, 5.993, 8.259], [1.557, 4.495, 8.259], [3.114, 8.99, 8.259], [0.173, 7.492, 8.259], [4.671, 13.485, 8.259], [1.73, 11.987, 8.259], [-1.211, 10.488, 8.259], [3.287, 16.482, 8.259], [0.346, 14.983, 8.259], [1.903, 19.478, 8.259], [-1.038, 17.98, 8.259], [3.46, 23.973, 8.259], [0.519, 22.475, 8.259], [-2.422, 20.976, 8.259], [2.076, 26.97, 8.259], [-0.865, 25.471, 8.259], [0.692, 29.966, 8.259], [-2.249, 28.468, 8.259], [0.779, 2.248, 7.0], [5.104, 0.749, 7.0], [-1.471, 30.716, 7.0], [-0.606, 5.244, 7.0], [3.72, 3.746, 7.0], [5.277, 8.241, 7.0], [2.336, 6.742, 7.0], [-0.432, 12.736, 7.0], [3.893, 11.237, 7.0], [0.952, 9.739, 7.0], [-1.817, 15.732, 7.0], [2.509, 14.234, 7.0], [4.066, 18.729, 7.0], [1.125, 17.231, 7.0], [-1.644, 23.224, 7.0], [2.682, 21.726, 7.0], [-0.26, 20.227, 7.0], [-3.028, 26.221, 7.0], [1.298, 24.722, 7.0], [2.855, 29.217, 7.0], [-0.086, 27.719, 7.0]]}, "structure_after_dft": {"cell_A": [[7.266, 0.0, 0.0], [-3.633, 31.465, 0.0], [0.0, 0.0, 27.552]], "symbols": ["Hf", "S", "S", "Hf", "S", "S", "Hf", "S", "S", "Hf", "S", "S", "Hf", "S", "S", "Hf", "S", "S", "Hf", "S", "S", "Hf", "S", "S", "Hf", "S", "S", "Hf", "S", "S", "Hf", "S", "S", "Hf", "S", "S", "Hf", "S", "S", "Hf", "S", "S", "Hf", "S", "S", "Hf", "S", "S", "Hf", "S", "S", "Hf", "S", "S", "Hf", "S", "S", "Hf", "S", "S", "Se", "Se", "Se", "Se", "Se", "Se", "Se", "Se", "Se", "Se", "Se", "Se", "Se", "Se", "Se", "Se", "Se", "Se", "Se", "Se", "Se", "Ta", "Ta", "Ta", "Ta", "Ta", "Ta", "Ta", "Ta", "Ta", "Ta", "Ta", "Ta", "Ta", "Ta", "Ta", "Ta", "Ta", "Ta", "Ta", "Ta", "Ta", "Ta", "Ta", "Ta", "Ta", "Ta", "Ta", "Ta", "Ta", "Ta", "Ta", "Ta", "Ta", "Ta", "Ta", "Ta", "Ta", "Ta", "Ta", "Ta", "Ta", "Ta", "Ta", "Ta", "Ta", "Ta", "Ta", "Ta", "Ta", "Ta", "Ta", "Ta", "Ta", "Ta", "Ta", "Ta", "Ta", "Ta", "Ta", "Ta", "Ta", "Ta", "Ta", "Ta", "Ta", "Ta", "Ta", "Ta", "Ta", "Ta", "Ta", "Ta", "Ta", "Ta", "Ta", "Ta", "Ta", "Ta", "Ta", "Ta", "Ta", "Ta", "Ta", "Ta", "Se", "Se", "Se", "Se", "Se", "Se", "Se", "Se", "Se", "Se", "Se", "Se", "Se", "Se", "Se", "Se", "Se", "Se", "Se", "Se", "Se"], "positions_A": [[4.248, 17.052, 19.14], [4.224, 19.157, 20.563], [6.061, 18.097, 17.692], [7.884, 17.052, 19.144], [7.861, 19.158, 20.564], [9.694, 18.091, 17.675], [6.038, 20.197, 19.126], [6.024, 22.323, 20.51], [7.85, 21.208, 17.641], [4.201, 23.342, 19.058], [4.201, 25.478, 20.424], [6.016, 24.339, 17.569], [9.671, 20.194, 19.12], [9.653, 22.321, 20.509], [11.48, 21.22, 17.654], [7.836, 23.338, 19.051], [7.833, 25.475, 20.423], [9.645, 24.354, 17.571], [6.018, 26.484, 18.961], [6.031, 28.616, 20.339], [7.829, 27.504, 17.475], [4.219, 29.633, 18.885], [4.243, 31.747, 20.287], [6.034, 30.669, 17.402], [2.432, 32.787, 18.849], [2.458, 34.876, 20.287], [4.254, 33.841, 17.382], [9.647, 26.488, 18.966], [9.663, 28.619, 20.339], [11.468, 27.492, 17.486], [7.847, 29.635, 18.885], [7.873, 31.749, 20.286], [9.672, 30.665, 17.425], [6.062, 32.784, 18.845], [6.087, 34.874, 20.285], [7.888, 33.85, 17.406], [4.279, 35.934, 18.862], [4.291, 38.001, 20.338], [6.102, 37.028, 17.436], [2.482, 39.082, 18.93], [2.478, 41.138, 20.424], [4.3, 40.187, 17.507], [7.911, 35.94, 18.869], [7.928, 38.005, 20.34], [9.739, 37.012, 17.423], [6.111, 39.089, 18.936], [6.112, 41.143, 20.426], [7.939, 40.172, 17.509], [4.293, 42.234, 19.027], [4.279, 44.292, 20.512], [6.116, 43.314, 17.605], [2.459, 45.375, 19.105], [2.436, 47.454, 20.564], [4.276, 46.441, 17.674], [7.932, 42.228, 19.023], [7.914, 44.289, 20.51], [9.745, 43.323, 17.591], [6.097, 45.372, 19.105], [6.072, 47.453, 20.564], [7.907, 46.442, 17.656], [5.878, 2.998, 14.374], [2.942, 1.497, 14.37], [0.006, 0.005, 14.368], [4.484, 5.993, 14.376], [1.549, 4.489, 14.366], [3.096, 8.989, 14.371], [0.161, 7.481, 14.372], [4.662, 13.476, 14.391], [1.715, 11.985, 14.364], [-1.224, 10.476, 14.383], [3.284, 16.48, 14.393], [0.338, 14.981, 14.36], [1.907, 19.484, 14.39], [-1.036, 17.977, 14.361], [3.478, 23.972, 14.373], [0.528, 22.486, 14.382], [-2.411, 20.974, 14.365], [2.094, 26.97, 14.378], [-0.853, 25.484, 14.373], [0.703, 29.968, 14.377], [-2.237, 28.478, 14.367], [0.777, 2.247, 13.112], [5.106, 0.75, 13.118], [-1.462, 30.719, 13.113], [-0.615, 5.24, 13.115], [3.715, 3.746, 13.117], [5.265, 8.235, 13.118], [2.324, 6.74, 13.115], [-0.448, 12.729, 13.116], [3.884, 11.233, 13.12], [0.936, 9.734, 13.114], [-1.826, 15.727, 13.118], [2.506, 14.232, 13.118], [4.064, 18.727, 13.12], [1.129, 17.232, 13.116], [-1.63, 23.228, 13.114], [2.688, 21.728, 13.121], [-0.249, 20.231, 13.114], [-3.015, 26.224, 13.115], [1.31, 24.728, 13.12], [2.863, 29.22, 13.117], [-0.073, 27.725, 13.116], [5.881, 2.997, 11.471], [2.941, 1.499, 11.47], [0.002, 0.001, 11.47], [4.494, 5.993, 11.472], [1.554, 4.494, 11.469], [3.108, 8.989, 11.471], [0.168, 7.489, 11.47], [4.668, 13.482, 11.475], [1.725, 11.986, 11.47], [-1.216, 10.485, 11.473], [3.286, 16.481, 11.476], [0.343, 14.982, 11.47], [1.905, 19.48, 11.475], [-1.038, 17.979, 11.47], [3.465, 23.974, 11.472], [0.524, 22.478, 11.474], [-2.419, 20.976, 11.471], [2.081, 26.97, 11.472], [-0.86, 25.474, 11.471], [0.695, 29.968, 11.472], [-2.244, 28.47, 11.47], [0.779, 2.248, 9.91], [5.104, 0.749, 9.91], [-1.471, 30.716, 9.91], [-0.606, 5.244, 9.91], [3.72, 3.746, 9.91], [5.277, 8.241, 9.91], [2.336, 6.742, 9.91], [-0.432, 12.736, 9.91], [3.893, 11.237, 9.91], [0.952, 9.739, 9.91], [-1.817, 15.732, 9.91], [2.509, 14.234, 9.91], [4.066, 18.729, 9.91], [1.125, 17.231, 9.91], [-1.644, 23.224, 9.91], [2.682, 21.726, 9.91], [-0.26, 20.227, 9.91], [-3.028, 26.221, 9.91], [1.298, 24.722, 9.91], [2.855, 29.217, 9.91], [-0.086, 27.719, 9.91], [5.882, 2.997, 8.27], [2.941, 1.498, 8.27], [0.0, 0.0, 8.27], [4.498, 5.993, 8.27], [1.557, 4.495, 8.27], [3.114, 8.99, 8.27], [0.173, 7.492, 8.27], [4.671, 13.485, 8.27], [1.73, 11.987, 8.27], [-1.211, 10.488, 8.27], [3.287, 16.482, 8.27], [0.346, 14.983, 8.27], [1.903, 19.478, 8.27], [-1.038, 17.98, 8.27], [3.46, 23.973, 8.27], [0.519, 22.475, 8.27], [-2.422, 20.976, 8.27], [2.076, 26.97, 8.27], [-0.865, 25.471, 8.27], [0.692, 29.966, 8.27], [-2.249, 28.468, 8.27], [0.779, 2.248, 7.002], [5.104, 0.749, 7.002], [-1.471, 30.716, 7.002], [-0.606, 5.244, 7.002], [3.72, 3.746, 7.002], [5.277, 8.241, 7.002], [2.336, 6.742, 7.002], [-0.432, 12.736, 7.002], [3.893, 11.237, 7.002], [0.952, 9.739, 7.002], [-1.817, 15.732, 7.002], [2.509, 14.234, 7.002], [4.066, 18.729, 7.002], [1.125, 17.231, 7.002], [-1.644, 23.224, 7.002], [2.682, 21.726, 7.002], [-0.26, 20.227, 7.002], [-3.028, 26.221, 7.002], [1.298, 24.722, 7.002], [2.855, 29.217, 7.002], [-0.086, 27.719, 7.002]]}}], "notes_on_the_results": {"notes": ["in the slab's own method the sheet's conduction edge lies at +0.04 eV from the Fermi level, so with 0.1 eV of smearing electrons enter that band and hold the Fermi level there; the electron barrier uses HSE06's edge with its spin–orbit shift, which lies at +0.19 eV from that one"]}, "run_times": ["starting structure from the learned potential PET-MAD, 2 runs (108 to 186 atoms): 45 to 74 s each on 16 vCPUs (AMD EPYC).", "r²SCAN+rVV10 relaxation in our DFT code, 2 runs (108 to 186 atoms): 414 to 6,461 s each on 60 vCPUs (AMD EPYC, Intel Xeon).", "r²SCAN+rVV10 single point in our DFT code, 2 runs (108 to 186 atoms): 129 to 522 s each on 60 vCPUs (AMD EPYC).", "r²SCAN+rVV10 single points on the whole and its two parts in our DFT code, 2 runs (108 to 186 atoms): 265 to 944 s each on 60 vCPUs (Intel Xeon)."]}